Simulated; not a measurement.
{"formula": "Fe14ZnSi", "space_group": "P4/mmm", "property": "plasma frequency and Fermi velocity", "method": {"name": "r²SCAN", "program": "The DFT code and BoltzTraP2 26.3.1", "known_error": "In our tests on 28 metals, its plasma frequencies missed the measured ones by 13% in the median and were mostly too high, most of all in the magnets Fe and FeSn, at 1.7 and 2.6 times the measured."}, "notes": ["BoltzTraP2 interpolated the bands from 115 irreducible k-points. The sums over the Fermi surface are at 300 K, without spin–orbit coupling. The plasma frequency is Drude's, unscreened. All electrons are taken to have one mean free path λ, which isn't calculated. Correlations that make electrons heavier are left out.", "These are the figures of the magnetic order that is given, and can change much with that order.", "The remaining notes are on the crystal's structure and ground state.", "r²SCAN puts the magnetic metals Cr, Fe and Co too low in energy beside many of their compounds, so one that has been made can seem unstable, most of all where that element is among its competing phases.", "r²SCAN can give a metal moments that are too large, or that the real one lacks, and can choose the wrong order."], "structure": {"cell": {"a": 5.744, "c": 5.676}, "sites": [["Fe", "1a", 0, 0, 0], ["Fe", "1c", 0.5, 0.5, 0], ["Fe", "2e", 0, 0.5, 0.5], ["Fe", "2f", 0, 0.5, 0], ["Fe", "8r", 0.2515, 0.2515, 0.2467], ["Zn", "1b", 0, 0, 0.5], ["Si", "1d", 0.5, 0.5, 0.5]], "relaxed_in": "r²SCAN", "starting_structure": "a calculated one from the Alexandria database"}, "values": {"plasma_frequency_eV": 4.47, "rms_fermi_velocity_1e5_m_per_s": 3.98, "resistivity_times_mean_free_path_1e-16_ohm_m2": 12.7, "lowest_plasma_frequency_eV": 4.34, "highest_plasma_frequency_eV": 4.73, "resistivity_times_mean_free_path_along_best_axis_1e-16_ohm_m2": 12.0, "resistivity_times_mean_free_path_along_worst_axis_1e-16_ohm_m2": 13.1, "spin_polarisation_of_current_percent": 70}, "ground_state": {"method": "r²SCAN", "program": "dft", "energy_above_hull_meV_per_atom": 16, "magnetic_order": "ferromagnetic"}, "notes_on_the_results": {"notes": ["The plasma frequency is 4.34 eV in the ab plane and 4.73 along c, with a root mean square of 4.47.", "The resistivity times λ is 13.1 × 10⁻¹⁶ Ω m² in the ab plane and 12.0 along c, with a harmonic mean of 12.7.", "The mean plasma frequency is 4.12 eV for the majority spin and 1.74 eV for the minority spin, which add in squares. In these sums the two spins have 0.17 and 0.40 states per eV and atom, with root-mean-square velocities of 6.71 and 1.85 × 10⁵ m/s. With one relaxation time, the current's spin polarisation is 70%, in favour of the majority spin."]}, "run_times": {"this_property": ["r²SCAN single point with band energies, 4 runs (16 atoms, 1,134 k-points, spin-polarised): from 37 s (bands at 50 k-points) to 53 s (bands at 160 k-points) on 16 vCPUs (AMD EPYC), summing to 3.1 min.", "BoltzTraP2, band interpolation and Boltzmann transport, 2 runs (16 atoms, 21 bands): 12 s (50 irreducible k-points) and 16 s (115 irreducible k-points) on 4 vCPUs (Intel Xeon).", "Together these used 52 vCPU-minutes."]}}